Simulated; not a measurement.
{"formula": "ScCoSn2", "space_group": "Cmcm", "property": "relaxed structure and formation energy", "method": {"name": "r²SCAN", "program": "dft", "known_error": "On magnetic metals in our tests, it missed measured formation enthalpies by 0.08 eV per atom and volumes by 2% on average. Its competing phases and elements may have used any of our builds. Put on one zero, their energies agreed within 0.13 meV per atom in nine of ten, but about one magnetic run in fifty ended in another state."}, "notes": ["A learned potential took the relaxation's first steps, and DFT finished it. No distortion of lower symmetry was looked for, except any that an order of spins or orbitals brings, so the crystal may be unstable against one.", "The values with spin–orbit coupling rest on a further run, with no atom moved and the spins started along c. All the others leave it out.", "The hull is built from a list of measured and predicted phases of these elements, in the same method. Most of those were relaxed by a learned potential and then loosely by DFT, which in a few left the potential's cell as it was.", "In our tests the cohesive energies of 22 transition metals missed by 0.4 eV per atom on average, and a compound carries its elements' errors in proportion.", "The states at the Fermi level are averaged over about 0.1 eV.", "The formation energy is relative to hcp Sc (ferromagnetic in r²SCAN, unlike the real metal; the moments lower that metal by about 40 meV per Sc atom), ferromagnetic fcc Co (lower in r²SCAN than its usual form) and grey Sn.", "Our list of phases has no other structure of this formula, so none was compared.", "r²SCAN puts the magnetic metals Cr, Fe and Co too low in energy beside many of their compounds, so one that has been made can seem unstable, most of all where that element is among its competing phases. In our tests, the formation energies of CoSb, Co₂P, Zr₂Co, HfCo₂, FeGe, FeSi and Cr₃Si lay about 0.1 to 0.2 eV per atom above measured ones, but those of Pt's alloys with Cr or Fe (CrPt₃, FePt, FePt₃ and Fe₃Pt) lay about as far below. r²SCAN puts grey tin, the reference for Sn, about 0.1 eV per atom too far below white tin, the metal (against the real difference in Mehl et al., arXiv:2010.07168). So a metal's formation energy can be about 0.1 eV too high for each Sn atom, as our fit to measured intermetallics also finds, with a wide scatter. That changes its energy above the hull only where elemental Sn is a competing phase."], "caution": "Some of these results are doubtful; see the notes after them.", "structure": {"cell": {"a": 4.136, "b": 10.395, "c": 7.069}, "sites": [["Sc", "4c", 0, 0.0664, 0.25], ["Co", "4c", 0, 0.7968, 0.25], ["Sn", "8f", 0, 0.3593, 0.0414]], "relaxed_in": "r²SCAN", "before_relaxation": {"source": "a calculated one from the Alexandria database", "space_group": "Cmcm", "cell": {"a": 4.193, "b": 10.489, "c": 7.036}, "sites": [["Sc", "4c", 0, 0.0635, 0.25], ["Co", "4c", 0, 0.8012, 0.25], ["Sn", "8f", 0, 0.359, 0.039]]}}, "values": {"formation_energy_eV_per_atom": -0.295, "energy_above_hull_meV_per_atom": 65, "cohesive_energy_eV_per_atom": 4.11, "band_gap_eV": 0.0, "states_at_fermi_level_per_eV_per_atom": 0.39, "unenhanced_sommerfeld_coefficient_mJ_per_K2_per_mol_of_atoms": 0.93, "density_g_per_cm3": 7.46, "volume_Å3_per_atom": 18.99, "magnetic_order": "ferromagnetic", "kind_of_order_is_decided_in_this_method": false, "net_moment_μB_per_formula_unit": 0.4, "formation_energy_with_spin_orbit_eV_per_atom": -0.294, "band_gap_with_spin_orbit_eV": 0.0, "states_at_fermi_level_with_spin_orbit_per_eV_per_atom": 0.39, "dimensions_of_bonding": 3, "is_polar": false, "nearest_neighbours_Å": {"Co–Sn": 2.62, "Sc–Co": 2.8}, "neighbours": {"Sc": "3 Co (1 at 2.80 and 2 at 3.16 Å) and 10 Sn (4 at 3.02, 4 at 3.33 and 2 at 3.38 Å)", "Co": "6 Sn at 2.62 Å and 3 Sc (1 at 2.80 and 2 at 3.16 Å)", "Sn": "3 Co at 2.62 Å, 4 Sn (1 at 2.95, 1 at 2.98 and 2 at 3.13 Å) and 5 Sc (2 at 3.02, 2 at 3.33 and 1 at 3.38 Å)"}, "shortest_distances_of_other_pairs_Å": {"Sc–Sc": 3.79}, "lowest_mixture_of_other_formulas": [{"formula": "ScCo2Sn", "space_group": "Fm-3m", "share_of_atoms": 0.5, "formation_energy_eV_per_atom": -0.364, "structure_is_from": "the Materials Project"}, {"formula": "ScSn2", "space_group": "I4_1/amd", "share_of_atoms": 0.375, "formation_energy_eV_per_atom": -0.473, "structure_is_from": "the Materials Project"}, {"formula": "Sn", "share_of_atoms": 0.125}], "energy_above_that_mixture_meV_per_atom": 65}, "notes_on_the_results": {"notes": ["The relaxed crystal is itself among the listed phases, one from Alexandria.", "The magnetic order is undecided, since the lowest states are too close to rank with confidence. DFT often gives a metal weak moments that the real one lacks, so this one's may not be real."]}, "run_times": {"relaxation_and_ground_state": ["The learned potential PET-OMat, first guess at the structure, which DFT may not use (8 atoms): 9 s on 4 vCPUs (Intel Xeon).", "r²SCAN single point, 9 runs (8 atoms): from 8 s (240 k-points, light settings) to 46 s (300 k-points, spin-polarised, light settings) on 4 vCPUs, summing to 3.4 min.", "r²SCAN single point, 12 runs (spin-polarised): from 11 s (16 atoms, 120 k-points, light settings) to 96 s (32 atoms, 192 k-points) on 16 vCPUs (AMD EPYC), summing to 6.5 min.", "r²SCAN relaxation (8 atoms, 240 k-points, spin-polarised, 7 steps): 19 s on 16 vCPUs (AMD EPYC).", "r²SCAN single point (16 atoms, 120 k-points, spin-polarised, light settings): 29 s on 16 vCPUs (AMD EPYC).", "r²SCAN single point with band energies (8 atoms, 768 k-points, bands at 244 k-points, spin-polarised): 20 s on 16 vCPUs (AMD EPYC).", "r²SCAN single point with density of states (8 atoms, 108 k-points, 864-point k-mesh for the density of states, spin-polarised): 11 s on 16 vCPUs (AMD EPYC).", "r²SCAN+SOC single point with density of states (8 atoms, 108 k-points, 864-point k-mesh for the density of states): 32 s on 16 vCPUs (AMD EPYC).", "Together these used 2.5 vCPU-hours."]}}